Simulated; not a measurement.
{"formula": "Y3ScO6", "space_group": "R-3", "property": "point defect", "of": {"defect": "F on O's site", "site": ["O", "18f", 0.0274, 0.2092, 0.4033]}, "method": {"name": "HSE06 supercell at one k-point, with the atoms relaxed from where r²SCAN left them after a search in PBEsol, and corrected for its size, with r²SCAN's changes of energy in a larger supercell of 180 atoms", "program": "VASP 6.6.1, with our DFT code for the band gap and the permittivities, and pydefect 0.10.1 for the correction", "known_error": "Twenty donors' levels were 0.13 eV from measured ones on average, but the eight deeper than 0.1 eV were 0.3 off and the worst 1.2; those tests had no larger supercell and no relaxation in the hybrid."}, "notes": ["VASP then relaxed the perfect cell and four of the defect's structures in HSE06, on the same lattice. The perfect cell's atoms moved by up to 0.01 Å, which gained 0.01 eV, and the defect's structures were given the same moves beforehand. The valence-band top is the perfect cell's highest level, moved by r²SCAN's step from its k-point to the true top. The gap of 6.19 eV is HSE06's by our DFT code on r²SCAN's structure, less the 0.03 eV by which relaxing narrowed it at the cell's k-point.", "Only the nearest neighbours are listed, so longer bonds may be left out. An element's sites are numbered in the order in which the structure lists them.", "The remaining notes are on the crystal's structure and ground state.", "The gap in r²SCAN is typically 20 to 30% too narrow, by our tests."], "caution": "Some of these results are doubtful; see the notes after them.", "structure": {"cell": {"a": 9.444, "c": 10.956}, "sites": [["Y", "18f", 0.0412, 0.267, 0.2058], ["Sc", "3a", 0, 0, 0], ["Sc", "3b", 0, 0, 0.5], ["O", "18f", 0.0278, 0.1856, 0.8797], ["O", "18f", 0.0274, 0.2092, 0.4033]], "relaxed_in": "r²SCAN", "starting_structure": "a calculated one from the Materials Cloud three-dimensional crystals database, as copied in the data set Massive Atomic Diversity"}, "values": {"host_band_gap_eV": 6.19, "stable_charges": [1, 0, -1], "transition_levels": [{"charges": "+1/0", "above_valence_band_eV": 5.54, "below_conduction_band_eV": 0.65}, {"charges": "0/-1", "above_valence_band_eV": 5.75, "below_conduction_band_eV": 0.43}], "capture_of_a_carrier": {"charge_before": 0, "captures": "hole", "zero_phonon_line_eV": 5.54, "relaxation_energy_eV": 1.38, "mean_phonon_energy_meV": 52, "huang_rhys_factor": 26.7, "classical_barrier_to_nonradiative_capture_eV": 3.12, "emission_peak_if_radiative_eV": 4.15, "emission_width_at_300_K_eV": 0.72}}, "ground_state": {"method": "r²SCAN", "program": "our DFT code", "energy_above_hull_meV_per_atom": 0, "magnetic_order": "none"}, "notes_on_the_results": {"notes": ["Charges from +1 to −1 were calculated, in a supercell of 80 atoms whose images lie 11.0 Å apart. There, at one mean-value k-point, away from Γ, VASP relaxed 40 defect structures with PBEsol, and then, with r²SCAN, the best at each charge that the defect held. A relaxation stops, often at its first step in the second functional, once it is predicted to gain under 4 meV more in the first or 8 meV in the second, and that gain is counted. One that runs out of steps may have up to 50 meV left. The size correction (after Kumagai and Oba) uses a static permittivity of 12.2 to 13.6 by axis. Each of two sites of O had its own search through the charges. The numbers here are for the site O2, on which the defect costs least in r²SCAN, to within 0.05 eV, at a charge of 0.", "With r²SCAN, VASP also relaxed the states that are stable or nearly so in a larger supercell, of 180 atoms whose images lie 14.5 Å apart, and corrected them likewise. That changed their energies by −0.02 eV at +1, −0.02 eV at 0 and +0.12 eV at −1. HSE06 wasn't run in that cell, and its energies at those charges are given the same changes.", "As the Fermi level rises through the gap, the defect's charge goes from +1 to 0, then −1. (+1/0) lies 5.54 eV above the valence-band top and 0.65 eV below the conduction-band bottom. (0/−1) lies 5.75 eV above the valence-band top and 0.43 eV below the conduction-band bottom.", "Counting from the valence-band top, the study from r²SCAN's energies, in HSE06's gap of 6.22 eV on r²SCAN's structure, has (+1/0) at 5.15 eV; (0/−1) unsettled at 6.05 eV. That study's energy at a charge of 0 isn't plain r²SCAN's, whose self-interaction tends to spread a carrier. The trapped electron's energy is taken from its orbital, as calculated in the same structure without that carrier.", "At a charge of +1, it has 3 Y at 2.31 to 2.48 Å, 1 Sc at 2.31 Å and 1 O at 2.79 Å, where O had 1 Sc at 2.14 Å, 3 Y at 2.22 to 2.34 Å and 1 O at 2.81 Å. At a charge of 0, with one unpaired electron and 44% of the atoms' spin on one Sc, it has 3 Y at 2.30 to 2.44 Å, 1 Sc at 2.46 Å and 1 O at 2.78 Å, where O had 1 Sc at 2.14 Å, 3 Y at 2.22 to 2.34 Å and 1 O at 2.81 Å. At a charge of −1, it has 3 Y at 2.28 to 2.44 Å, 1 Sc at 2.57 Å and 1 O at 2.77 Å, where O had 1 Sc at 2.14 Å, 3 Y at 2.22 to 2.34 Å and 1 O at 2.81 Å.", "The defect's own relaxation in HSE06 gained 0.00 eV at +1, 0.06 eV at 0 and 0.01 eV at −1. With self-interaction taken out, the study in r²SCAN traps an electron 1.07 eV from the conduction-band bottom, at a charge of 0. Methods can differ by half an eV or more on such a carrier, even on one structure.", "At a charge of 0 the defect can capture a hole from the valence-band top, which frees 5.54 eV. The atoms then move, by 3.0 amu^½ Å in mass-weighted distance, and give 1.38 eV to phonons, so the emission peaks at 4.15 eV. Of that relaxation, 0.29 eV is the correction for the cell's size, mostly for the ions' polarisation beyond it. The motion and its forces are only those within the cell. By the forces that set off that motion, the phonons' mean energy is 52 meV, and so the Huang–Rhys factor is 27. That makes the band 0.63 eV wide at half its height in the cold, and 0.72 eV at 300 K. The two states' parabolas cross 3.1 eV up, which is the classical barrier to capture without light. Any error in HSE06's gap passes into these energies. Stiff modes rule the phonons' mean energy, so the Huang–Rhys factor is a lower bound. In our one test, HSE06 put the emission of C in GaN 0.6 eV too low.", "The levels on the other site are only for information, and are from r²SCAN's energies in the first supercell, counted from HSE06's valence-band top. On O1 it costs 0.06 eV more in mid-gap, and has (+1/0) at 5.33 eV; (0/−1) unsettled at 5.82 eV; (−1/−2) at 5.90 eV; (−2/−3) at 5.99 eV.", "The charge 0 is stable by only 0.10 eV, which is within this method's error, so it may not be stable at all. In the study in r²SCAN, the last electron at a charge of −1 is bound hardly more deeply, if at all, than one that traps itself in the perfect crystal, which gains 0.56 eV with its self-interaction avoided. So it may belong or pass to the host, and that charge may not be stable. HSE06 often makes so wide a gap too narrow, by a few tenths of an eV or, in the widest, by over 2 eV, so levels may lie further from one edge or both than is given, and one just inside the true gap may be missed."]}, "run_times": {"this_property": ["Our DFT code, r²SCAN single point (20 atoms, 54 k-points): 10 s on 4 vCPUs (Intel Xeon 6975P-C).", "Our DFT code, HSE06 single point with band energies (20 atoms, 3×3×3 k-mesh, bands at 6 k-points): 87 s on 16 vCPUs (AMD EPYC).", "Our DFT code, r²SCAN single point with band energies (20 atoms, 81 k-points, bands at 4 k-points): 8 s on 4 vCPUs (AMD EPYC 9R45).", "Our DFT code, r²SCAN DFPT Γ-point phonons, permittivity and Born charges with their ground state (20 atoms, 54 k-points, further k-points of its own for the field's response): 1.7 min on 16 vCPUs (Intel Xeon).", "pydefect, finite-size charge corrections, 61 runs: 2 to 4 s each on 4 vCPUs, summing to 2.4 min.", "Its runs, timed or not, include those on the perfect crystal, and the semilocal search for the defect's structures."]}}